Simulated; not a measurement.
{"formula": "TlBiBr4", "space_group": "C2/c", "property": "effective masses", "method": {"name": "r²SCAN+rVV10 without spin–orbit coupling or phonons, as the bare bands' conductivity masses, averaged over each edge's carriers at 300 K", "program": "The DFT code and BoltzTraP2 26.3.1", "known_error": "Without spin–orbit coupling, masses in compounds of Tl, Pb, Bi, Po or At can be far off, and in our tests on two lead chalcogenides were about four times the measured ones or more."}, "notes": ["A carrier's mass is the harmonic mean over directions.", "The distance to the next band is the least at one k-point, among the states within 0.1 eV of the edge.", "Spin–orbit coupling on its heavy atoms can change the masses markedly.", "Coordinates of k are in the reciprocal axes of the conventional cell.", "The remaining notes are on the crystal's structure and ground state.", "Without spin–orbit coupling, the gap in r²SCAN+rVV10 of a compound of Pb, Bi or Po can be far wider than the real one, as it is in PbTe and Bi₂Te₃.", "With spin–orbit coupling a gap in r²SCAN+rVV10 is usually too narrow, so it needn't be nearer the real one than the gap without."], "caution": "Some of these results are doubtful; see the notes after them.", "structure": {"cell": {"a": 7.901, "b": 18.714, "c": 6.745, "beta": 116.25}, "sites": [["Tl", "4e", 0, 0.1911, 0.25], ["Bi", "4e", 0, 0.4311, 0.25], ["Br", "8f", 0.2355, 0.4495, 0.715], ["Br", "8f", 0.2361, 0.3288, 0.2042]], "relaxed_in": "r²SCAN+rVV10", "starting_structure": "a calculated one from the Alexandria database"}, "values": {"electron_mass_mₑ": 0.59, "electron_masses_by_direction_mₑ": {"along b": 0.37, "at 18° from c": 0.52, "at 18° from the normal to the bc plane": 2.0}, "electron_density_of_states_mass_mₑ": 0.7, "effective_density_of_conduction_states_at_300_K_per_cm3": 1.5e+19, "conduction_bottom_at": "zone-boundary point k = (0, 1, 0)", "distance_to_the_next_conduction_band_eV": 0.14, "hole_mass_mₑ": 1.7, "hole_masses_by_direction_mₑ": {"at 10° from the normal to the ab plane": 0.87, "at 10° from a": 3.2, "along b": 3.8}, "hole_density_of_states_mass_mₑ": 2.7, "effective_density_of_valence_states_at_300_K_per_cm3": 1.1e+20, "valence_top_at": "Γ", "distance_to_the_next_valence_band_eV": 0.1}, "ground_state": {"method": "r²SCAN+rVV10", "program": "dft", "energy_above_hull_meV_per_atom": 52, "magnetic_order": "none"}, "notes_on_the_results": {"notes": ["With spin–orbit coupling the valence top is at a point near k = (0, 0.27, 0), so the holes' masses may differ from these."]}, "run_times": {"this_property": ["r²SCAN+rVV10 single point with band energies, 6 runs (12 atoms, 24 k-points): from 14 s (bands at 46 k-points) to 47 s (bands at 265 k-points) on 16 vCPUs, summing to 3.6 min.", "r²SCAN+rVV10 single point with band energies (12 atoms, 24 k-points, bands at 1 k-point): 34 s on 4 vCPUs (Intel Xeon).", "BoltzTraP2, band interpolation and Boltzmann transport (12 atoms, 8 bands, 649 irreducible k-points): 19 s on 4 vCPUs (Intel Xeon).", "Together these used 61 vCPU-minutes."]}}